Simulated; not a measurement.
{"formula": "C8H16Cl2S2Se", "space_group": "C2/c", "property": "band gap", "method": {"name": "HSE06, without phonons or spin–orbit coupling, but for the values that name the coupling", "program": "dft", "known_error": ""}, "notes": ["Coordinates of k are in the reciprocal axes of the conventional cell."], "values": {"band_gap_eV": 3.34, "gap_type": "direct", "valence_top_at": "zone-boundary point k = (1, 0, 0)", "conduction_bottom_at": "zone-boundary point k = (1, 0, 0)", "least_direct_gap_eV": 3.34, "band_gap_with_spin_orbit_eV": 3.33}, "structure": {"cell": {"a": 15.466, "b": 9.086, "c": 9.015, "beta": 111.06}, "sites": [["C", "8f", 0.0859, 0.3948, 0.1539], ["C", "8f", 0.117, 0.3373, 0.023], ["C", "8f", 0.1559, 0.3373, 0.3095], ["C", "8f", 0.1704, 0.1735, 0.2877], ["H", "8f", 0.0166, 0.3519, 0.1348], ["H", "8f", 0.0637, 0.3371, 0.9048], ["H", "8f", 0.0825, 0.4849, 0.6514], ["H", "8f", 0.1206, 0.104, 0.315], ["H", "8f", 0.1326, 0.3515, 0.4094], ["H", "8f", 0.1788, 0.3933, 0.0195], ["H", "8f", 0.2217, 0.3954, 0.3367], ["H", "8f", 0.2405, 0.1367, 0.3559], ["Se", "4a", 0, 0, 0], ["S", "8f", 0.1514, 0.1468, 0.0763], ["Cl", "8f", 0.1025, 0.188, 0.6622]], "relaxed_in": "r²SCAN+rVV10", "starting_structure": "a measured one from the Crystallography Open Database"}, "ground_state": {"method": "r²SCAN+rVV10", "program": "dft", "energy_above_hull_meV_per_atom": 45, "band_gap_eV": 2.49, "magnetic_order": "none"}, "notes_on_the_results": {"notes": ["The valence bands are as high at Γ, to within 0.01 eV.", "The gap with spin–orbit coupling is HSE06's, less the 0.01 eV that the coupling takes from the gap in r²SCAN on this structure."]}, "run_times": {"this_property": ["HSE06 single point with band energies (58 atoms, 3×3×3 k-mesh, bands at 5 k-points): 46 s on 32 vCPUs (Intel Xeon).", "r²SCAN single point, 2 runs (58 atoms): 6 s (24 k-points) and 26 s (75 k-points) on 16 vCPUs.", "r²SCAN single point with band energies, 2 runs (58 atoms, 24 k-points): 16 s (bands at 24 k-points) and 17 s (bands at 53 k-points) on 16 vCPUs (Intel Xeon).", "r²SCAN+SOC single point with band energies (58 atoms, 24 k-points, with a search for the band edges over many further k-points): 14 s on 16 vCPUs (AMD EPYC).", "Together these used 46 vCPU-minutes.", "Of these, the runs added for a study of the band edges with spin–orbit coupling (methods run: r²SCAN, r²SCAN+SOC) used 21 vCPU-minutes.", "A calculation may also rest on runs that weren't added for it."]}}